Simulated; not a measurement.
{"formula": "SrIrAl4Si2", "space_group": "P4/mmm", "property": "plasma frequency and Fermi velocity", "method": {"name": "r²SCAN", "program": "The DFT code and BoltzTraP2 26.3.1", "known_error": "In our tests on 28 metals, its plasma frequencies missed the measured ones by 13% in the median and were mostly too high, most of all in the magnets Fe and FeSn, at 1.7 and 2.6 times the measured."}, "notes": ["BoltzTraP2 interpolated the bands from 354 irreducible k-points. The sums over the Fermi surface are at 300 K, without spin–orbit coupling. The plasma frequency is Drude's, unscreened. All electrons are taken to have one mean free path λ, which isn't calculated. Correlations that make electrons heavier are left out."], "values": {"plasma_frequency_eV": 3.39, "rms_fermi_velocity_1e5_m_per_s": 6.21, "resistivity_times_mean_free_path_1e-16_ohm_m2": 28.3, "lowest_plasma_frequency_eV": 2.86, "highest_plasma_frequency_eV": 3.63, "resistivity_times_mean_free_path_along_best_axis_1e-16_ohm_m2": 24.9, "resistivity_times_mean_free_path_along_worst_axis_1e-16_ohm_m2": 39.2}, "structure": {"cell": {"a": 4.215, "c": 8.328}, "sites": [["Sr", "1a", 0, 0, 0], ["Ir", "1b", 0, 0, 0.5], ["Al", "4i", 0, 0.5, 0.3342], ["Si", "2h", 0.5, 0.5, 0.1439]], "relaxed_in": "r²SCAN", "starting_structure": "a calculated one, made by putting other elements into a structure from the Materials Project or the Crystallography Open Database and relaxing it with the learned potential PET-OMat"}, "ground_state": {"method": "r²SCAN", "program": "dft", "energy_above_hull_meV_per_atom": 0, "magnetic_order": "none"}, "notes_on_the_results": {"notes": ["The plasma frequency is 3.63 eV in the ab plane and 2.86 along c, with a root mean square of 3.39. On their own k-mesh, these sums have 0.21 states per eV and atom at the Fermi level.", "The resistivity times λ is 24.9 × 10⁻¹⁶ Ω m² in the ab plane and 39.2 along c, with a harmonic mean of 28.3."]}, "run_times": {"this_property": ["r²SCAN single point with band energies, 2 runs (8 atoms, 294 k-points): 11 s (bands at 60 k-points) and 16 s (bands at 140 k-points) on 4 vCPUs (AMD EPYC).", "r²SCAN single point with band energies, 3 runs (8 atoms, 294 k-points): from 10 s to 10 s (both of those: bands at 320 k-points) on 16 vCPUs (AMD EPYC), summing to 30 s.", "BoltzTraP2, band interpolation and Boltzmann transport, 3 runs (8 atoms, 5 bands): from 6 s (140 irreducible k-points) to 8 s (354 irreducible k-points) on 4 vCPUs (AMD EPYC), summing to 21 s.", "Together these used 11 vCPU-minutes."]}}